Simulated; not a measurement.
{"formula": "TiSn3O8", "space_group": "Immm", "property": "lattice thermal conductivity", "of": {"temperature_K": 600}, "method": {"name": "the phonons' Boltzmann equation with three-phonon, four-phonon and isotope scattering, and wave-like tunnelling between branches, on forces from r²SCAN", "program": "The DFT code, phono3py 4.13 and FourPhonon 1.3, with our own scripts for the force constants", "known_error": "In our test of r²SCAN near 300 K on 44 crystals that are bonded in three dimensions, it lay typically 13% above single crystals' measured values and 50% above polycrystals', and one in ten was off by a factor of 2."}, "notes": ["The conductivity is the ordered model's. Scattering by disorder is left out, so the disordered alloy's may be several times lower, above all where it mixes unlike masses.", "The conductivity is a mean over directions, for the perfect lattice as it is at 0 K, whether or not that survives to this temperature.", "The force constants were fitted to the forces in 118 randomly displaced supercells, with Born charges found by perturbation theory with r²SCAN.", "The strongest bonds set the cubic forces' share, which says little of a loosely held atom.", "The carriers' medians are weighted by the heat that each mode carries, and that of the free path needn't be the product of the other two. These medians follow whichever modes still carry the heat, so more scattering can raise them.", "Branches are counted from the lowest at each wavevector.", "The phonons' mesh has 686 wavevectors, and a listed mode's share of the heat is that of all its equivalent wavevectors together. The modes nearest Γ also stand for the longer waves that the mesh misses, so their shares, and those of the lowest frequencies, depend on the mesh.", "Tunnelling between branches is in the conductivity, and is left out of the shares of the heat and of the medians. Tunnelling isn't calculated again for any figure in grains, with one isotope or without four-phonon scattering.", "The grains' walls are taken to scatter every phonon.", "Wavevectors q are in the reciprocal axes of the conventional cell.", "The values leave out spin–orbit coupling.", "The remaining notes are on the crystal's structure and ground state.", "The gap in r²SCAN is typically 20 to 30% too narrow, by our tests."], "structure": {"cell": {"a": 6.291, "b": 6.669, "c": 6.681}, "sites": [["Ti", "2a", 0, 0, 0], ["Sn", "2b", 0, 0.5, 0.5], ["Sn", "4f", 0.2492, 0.5, 0], ["O", "4g", 0, 0.2997, 0], ["O", "4h", 0, 0.1964, 0.5], ["O", "8m", 0.2392, 0, 0.1906]], "relaxed_in": "r²SCAN", "starting_structure": "an ordered model of a disordered alloy, made by putting other elements into a structure from the Materials Project or the Crystallography Open Database and relaxing it with the learned potential PET-OMat"}, "values": {"conductivity_W_per_m_K": 9.7, "conductivity_by_axis_W_per_m_K": {"a": 12, "b": 9.1, "c": 8.0}, "isotopically_pure_conductivity_W_per_m_K": 9.8, "conductivity_in_100_nm_grains_W_per_m_K": 7.1, "lattice_thermal_diffusivity_mm2_per_s": 3.0, "isochoric_heat_capacity_MJ_per_m3_K": 3.26, "heat_carriers": {"median_free_path_nm": 21, "median_speed_km_per_s": 3.7, "median_lifetime_ps": 5.2, "percent_of_heat_capacity_that_carries_half_the_heat": 1.5}, "frequency_below_which_heat_is_carried_cm-1": {"50%": 92, "90%": 242}, "percent_of_heat_by_frequency_cm-1": {"0 to 50": 19, "50 to 100": 35, "100 to 150": 19, "150 to 200": 14, "200 to 250": 4, "250 to 300": 3, "300 to 350": 3, "over 350": 4}, "percent_of_heat_by_branch": {"1": 27, "2": 21, "3": 16, "4": 3, "5": 9, "6": 5, "7 to 36": 19}, "modes_that_carry_the_most_heat": [{"branch": 3, "at": "q = (1/7, 0, 0)", "equivalent_wavevectors": 2, "frequency_cm-1": 63, "speed_km_per_s": 8.2, "lifetime_ps": 26, "percent_of_heat": 3.2}, {"branch": 2, "at": "q = (0, 1/7, 0)", "equivalent_wavevectors": 2, "frequency_cm-1": 30, "speed_km_per_s": 4.1, "lifetime_ps": 71, "percent_of_heat": 2.0}, {"branch": 2, "at": "q = (1/7, 0, 0)", "equivalent_wavevectors": 2, "frequency_cm-1": 31, "speed_km_per_s": 4.0, "lifetime_ps": 65, "percent_of_heat": 1.9}, {"branch": 2, "at": "q = (0, 0, 1/7)", "equivalent_wavevectors": 2, "frequency_cm-1": 28, "speed_km_per_s": 3.8, "lifetime_ps": 73, "percent_of_heat": 1.8}, {"branch": 3, "at": "q = (1/7, 1/7, 1/7)", "equivalent_wavevectors": 8, "frequency_cm-1": 90, "speed_km_per_s": 6.8, "lifetime_ps": 7.2, "percent_of_heat": 1.8}, {"branch": 3, "at": "q = (1/7, 0, 1/7)", "equivalent_wavevectors": 4, "frequency_cm-1": 80, "speed_km_per_s": 7.3, "lifetime_ps": 10, "percent_of_heat": 1.6}, {"branch": 1, "at": "q = (1/7, 0, 1/7)", "equivalent_wavevectors": 4, "frequency_cm-1": 36, "speed_km_per_s": 3.6, "lifetime_ps": 42, "percent_of_heat": 1.6}, {"branch": 3, "at": "q = (1/7, 1/7, 0)", "equivalent_wavevectors": 4, "frequency_cm-1": 82, "speed_km_per_s": 7.5, "lifetime_ps": 9.3, "percent_of_heat": 1.6}], "heat_capacity_weighted_anharmonic_linewidth_percent_of_frequency": 3.2, "cubic_forces_at_classical_thermal_displacements_percent_of_harmonic": 20, "four_phonon_percent_of_heat_carrying_phonons_scattering": 8, "tunnelling_percent_of_conductivity": 7}, "ground_state": {"method": "r²SCAN", "program": "dft", "energy_above_hull_meV_per_atom": 28, "magnetic_order": "none"}, "notes_on_the_results": {"notes": ["The conductivity would be 8% higher without four-phonon scattering, and 1% higher in the relaxation-time approximation.", "Our own correction for the longest sound waves, which phono3py's mesh samples poorly, gives 11% of the conductivity.", "A separate calculation of its harmonic spectrum, by frozen waves, found no imaginary mode at its own wavevectors."]}, "run_times": {"this_property": ["Drawing of randomly displaced supercells: 2 s on 4 vCPUs (AMD EPYC).", "r²SCAN single point, 72 runs: from 11 s (36 atoms, 2×2×2 k-mesh) to 25 s (60 atoms, 6 k-points) on 4 vCPUs, summing to 23 min.", "r²SCAN single point, 50 runs: from 6 s (48 atoms, 12 k-points) to 14 s (60 atoms, 2×2×2 k-mesh) on 16 vCPUs (AMD EPYC), summing to 7.9 min.", "r²SCAN DFPT permittivity and Born charges with their ground state (12 atoms, 108 k-points, 108-point k-mesh for the density and further k-points of its own for the field's response): 11 s on 16 vCPUs (AMD EPYC).", "phono3py and FourPhonon, phonon Boltzmann transport with three-phonon scattering and randomly sampled four-phonon processes, after a fit of force constants to given forces (12 atoms, 686 three-phonon q-points): 3.7 min on 16 vCPUs (Intel Xeon).", "Together these used 4.7 vCPU-hours."]}}